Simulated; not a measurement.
{"material": "perovskite BaTiO₃ with 6 Pb for Ba in 8 formula units, with its cations in a quasi-random order, stress-free", "wanted": "its permittivity, soft modes and gap, as a capacitor's dielectric", "series": ["perovskite BaTiO₃ with 6 M for Ba in 8 formula units, with its cations in a quasi-random order, stress-free: M changes", "perovskite ATiO₃ with 6 Pb for A in 8 formula units, with its cations in a quasi-random order, stress-free: A changes", "perovskite BaTiO₃ with n times 1 Pb for Ba, with its cations in a quasi-random order, stress-free: the share changes"], "method": "Plane-wave PAW DFT in VASP 6.6.1 (a patched build, r10), at 0 K and without spin, in a neutral periodic cell, Ba₂Pb₆Ti₈O₂₄. It has a cutoff of 600 eV, mostly the GW potentials, a correction for Pulay stress, and 8 k-points, moved a quarter of a step off Γ. Its cations' order is the one in that cell whose pair correlations are nearest to a random alloy's. The learned potential PET-MAD searched for distortions from 34 shaken starts, and PBEsol relaxed its lowest 2 minima and went on from the lowest. As the cell repeats, its remaining Ba atoms form endless rows of sites under 4 Å apart. Each functional relaxed the atoms and the lattice itself, and went on downhill wherever a vibration at Γ was unstable, alone or with a strain, whose stiffness was taken from the learned potential. So only distortions with this cell's period were tried. Force constants are by central differences: along all 117 directions in PBEsol, and along the soft and polar ones (20 in r²SCAN+rVV10 and 22 in the LDA) in the others, with PBEsol's between the rest. Optical permittivities and Born charges are by perturbation theory, which VASP doesn't have for meta-GGAs. So each permittivity that is labelled r²SCAN+rVV10 has that functional's structure and forces, but PBEsol's optical part and Born charges on that structure. For fields of 1 MV/cm, the atoms are relaxed at fixed strain under the field's forces on their zero-field Born charges, with the symmetry that the field leaves. Gaps are on a finer mesh through Γ. A hybrid's is for the r²SCAN+rVV10 structure, as PBEsol's gap there plus the hybrid's change from it on a coarse mesh. The dielectric-dependent hybrid is PBE0 with its share of exact exchange set to 1 over PBEsol's mean optical permittivity there.", "definitions": "Permittivities are relative and at fixed strain, for one domain with classical ions at 0 K, and have no part from moving walls, hopping defects or carriers. a, b and c are the conventional axes of the ideal perovskite structure, as this cell deforms them. Where it shears them, values along a, b and c are along the three perpendicular directions that lie nearest to them. A mean is a third of the trace. A numerical range is for every force constant being 0.1 eV/Å² stiffer or softer, and a permittivity is given as over a value where a direction that carries a dipole is too flat to resolve. The permittivity between two fields is the change in electric displacement over the change in field, each applied to the relaxed cell. An axis's soft mode is the lowest transverse vibration that gives at least a tenth of the ions' permittivity along it, or else the one that gives most. Where several give about a tenth, a slight change in the forces can change which that is. A negative frequency is an imaginary one. A polar distortion is one that allows a polarisation which the ions on their ideal sites wouldn't, and may be only a dopant's off-centring. Shifts are from the nearest ideal sites, less the anions' mean shift. Their polarisation has no part from the electrons, and includes that of the atoms that move around a dopant or vacancy, which isn't ferroelectricity. Space groups hold within 0.012 Å, and coordinations are Hoppe's effective ones. A cell's framework is the bonds of the cations on Ti's sites, up to 1.3 times each one's mean length. The cell counts as its phase while it keeps most of the ideal framework's bonds, gains few others, and keeps roughly its shape, so it may be tilted, distorted, or rebuilt around a dopant.", "known_errors": ["Against measurements, where the first method is judged by marks that were set beforehand. In these checks alone, a cell with any polar distortion counts as having a 1/ε of 0, since none of the measured crystals is ferroelectric.", "1/ε of titanates and KTaO₃ at room temperature, in r²SCAN+rVV10, PBEsol and the LDA: 5 values are off by a mean 46%, 61% and 32%, or with signs −43%, −61% and −12% (mark 20%). That misses. Scored again afterwards, with each polar cell's own permittivity: 5 values are off by a mean 36%, 42% and 32%, or with signs −33%, −41% and −12%.", "1/ε of rutile, titanates and BaZrO₃ under 50 K, in r²SCAN+rVV10, PBEsol and the LDA: 6 values are off by a mean 32%, 49% and 31%, or with signs −27%, −49% and −2.7% (mark 20%). That misses.", "1/ε between undoped oxides or their axes, in r²SCAN+rVV10, PBEsol and the LDA: 20 changes are off by 23%, 24% and 26% of their mean size (mark 50%); the sign is right in 20, 20 and 20 of 20 (mark 80%). That passes. Scored again afterwards, with each polar cell's own permittivity: 20 changes are off by 24%, 26% and 26% of their mean size; the sign is right in 20, 19 and 20 of 20.", "1/ε with doping or alloying, in rutile, perovskites and MgO, where Al in rutile has only a sign, in r²SCAN+rVV10, PBEsol and the LDA: 7 changes are off by 132%, 122% and 136% of their mean size (mark 50%); the sign is right in 8, 5 and 7 of 10 (mark 80%). That misses. Scored again afterwards, with each polar cell's own permittivity: 7 changes are off by 62%, 72% and 63% of their mean size; the sign is right in 8, 6 and 7 of 10.", "Whether a crystal, alloy or strained film is ferroelectric when cold, in r²SCAN+rVV10, PBEsol and the LDA: it's right in 17, 15 and 17 of 19 (mark 80%). That passes.", "SrTiO₃'s permittivity between ±1 MV/cm at room temperature, from a fit that is probably extrapolated, and which of two directions in rutile a field lowers more, in r²SCAN+rVV10, PBEsol and the LDA: 1 value is off by 39%, 54% and 17%, or with signs 39%, 54% and 17% (mark 30%); the sign is right in 1, 1 and 1 of 1 (mark 100%). That misses.", "Undoped oxides' soft modes at room temperature, in r²SCAN+rVV10, PBEsol and the LDA: 11 values are off by a mean 17%, 27% and 15%, or with signs −14%, −27% and −9% (mark 15%). That misses.", "Undoped oxides' lattice constants at room temperature, in r²SCAN+rVV10, PBEsol and the LDA: 12 values are off by a mean 0.2%, 0.3% and 1.2%, or with signs −0.2%, −0.3% and −1.2% (mark 0.5%). That passes.", "Undoped oxides' optical permittivity, which for the first method is PBEsol's on its structure, in r²SCAN+rVV10, PBEsol and the LDA: 7 values are off by a mean 15%, 16% and 15%, or with signs 15%, 16% and 15% (mark 10%). That misses.", "Undoped oxides' gaps, mostly optical ones, in HSE06, the dielectric-dependent hybrid, r²SCAN+rVV10, PBEsol and the LDA: 18 values are off by a mean 8%, 6%, 29%, 42% and 40%, or with signs −2.6%, 3.0%, −29%, −42% and −40% (mark 10%); 11 changes are off by 38%, 20%, 38%, 48% and 43% of their mean size (mark 50%); the sign is right in 10, 11, 10, 9 and 10 of 11 (mark 80%). That passes.", "A ferroelectric cell's permittivity is that of one frozen domain. So a dopant or strain that makes it more polar can lower it here, and yet raise it at room temperature, by bringing the Curie point nearer. No such permittivity has a check against measurements.", "A finer k-mesh moved a soft mode's force constant by up to 0.1 eV/Å² in rutile, anatase and SrTiO₃, which is about 3% of a permittivity of 100, and 30% of one of 1,000. Equivalent axes can differ by as much. Four cases were repeated whole on finer meshes, which moved their gaps by under 1%.", "In the first 63 repeats in Quantum ESPRESSO, with other potentials, PBEsol's 1/ε differed by a median 3%. Soft crystals differed more: KTaO₃'s permittivity was about 330 here and 2,500 there, and BaO's 109 and 75.", "A doped cell is one arrangement, and not an average over them. So the arrangement, and the cell's shape, can decide the sign of a change, and of a trend with the share.", "The learned potential slightly favours polar forms. Of the first 135 cells that were searched again from another seed, two ended lower, by 1 and 4 meV per formula unit. "], "doubts": ["Some of these results are doubtful; see the notes after them."], "static_permittivity_along_a_b_c": {"r²SCAN+rVV10": [135, 135, 26.4], "PBEsol": [143, 143, 27.4], "LDA": [263, 263, 36.7]}, "mean_static_permittivity": {"r²SCAN+rVV10": 98.9, "PBEsol": 104, "LDA": 188}, "optical_permittivity_along_a_b_c": {"PBEsol on the r²SCAN+rVV10 structure": [7.05, 7.05, 6.42], "PBEsol": [7.06, 7.06, 6.43], "LDA": [7.35, 7.35, 6.8]}, "along b (the most polarisable axis in PBEsol)": {"static_permittivity's_numerical_range": {"r²SCAN+rVV10": [127, 144], "PBEsol": [134, 153], "LDA": [236, 299]}, "permittivity_between_fields_of_±1_MV_per_cm": {"r²SCAN+rVV10": 129, "PBEsol": 135, "LDA": 221}, "polarisation_gained_in_each_field_uC_per_cm2": {"r²SCAN+rVV10": [11.34, 11.34], "PBEsol": [11.9, 11.9], "LDA": [19.51, 19.51]}, "energy_stored_in_each_field_J_per_cm3": {"r²SCAN+rVV10": [5.51, 5.51], "PBEsol": [5.75, 5.75], "LDA": [8.89, 8.89]}}, "soft_mode_along_a_b_c_per_cm": {"r²SCAN+rVV10": [69, 69, 97], "PBEsol": [68, 68, 148], "LDA": [55, 55, 93]}, "its_share_of_the_ions'_permittivity": {"r²SCAN+rVV10": [0.33, 0.33, 0.12], "PBEsol": [0.3, 0.3, 0.51], "LDA": [0.27, 0.27, 0.21]}, "the_cell's_lowest_and_highest_optical_vibration_per_cm": {"PBEsol": [53, 804]}, "gap_eV": {"r²SCAN+rVV10": 2.01, "PBEsol": 1.65, "LDA": 1.49, "HSE06": 2.89, "dielectric-dependent hybrid": 2.81}, "dielectric-dependent_hybrid's_share_of_exact_exchange": 0.146, "space_group": {"r²SCAN+rVV10": "P4mm, with a polar distortion", "PBEsol": "P4mm, with a polar distortion", "LDA": "P4mm, with a polar distortion"}, "a_b_c_A": {"r²SCAN+rVV10": [3.907, 3.907, 4.147], "PBEsol": [3.899, 3.899, 4.144], "LDA": [3.881, 3.881, 4.018]}, "angles_deg": {"r²SCAN+rVV10": [90.0, 90.0, 90.0], "PBEsol": [90.0, 90.0, 90.0], "LDA": [90.0, 90.0, 90.0]}, "volume_per_formula_unit_A3": {"r²SCAN+rVV10": 63.28, "PBEsol": 62.98, "LDA": 60.51}, "mean_polar_shift_of_Ti_along_a_b_c_A": {"r²SCAN+rVV10": [0.0, 0.0, -0.291], "PBEsol": [0.0, 0.0, -0.29], "LDA": [0.0, 0.0, -0.227]}, "polarisation_of_the_ions'_shifts_by_formal_charges_uC_per_cm2": {"r²SCAN+rVV10": 49.2, "PBEsol": 49.5, "LDA": 40.6}, "mean_angle_at_the_anions_that_join_octahedra_deg": {"r²SCAN+rVV10": 168.7, "PBEsol": 168.6, "LDA": 170.7}, "what_explains_them_in_r²SCAN+rVV10": {"by_element": {"Pb": {"mean_bond_A": 2.651, "shortest_bond_A": 2.514, "coordination": 8.4, "largest_shift_A": 0.47, "mean_PBEsol_born_charge_along_a_b_c_e": [3.64, 3.64, 3.55]}, "Ba": {"mean_bond_A": 2.814, "shortest_bond_A": 2.756, "coordination": 11.6, "largest_shift_A": 0.18, "mean_PBEsol_born_charge_along_a_b_c_e": [2.96, 2.96, 2.84]}, "Ti": {"mean_bond_A": 1.924, "shortest_bond_A": 1.78, "coordination": 4.9, "largest_shift_A": 0.29, "mean_PBEsol_born_charge_along_a_b_c_e": [6.36, 6.36, 5.2]}, "O": {"largest_shift_A": 0.04, "mean_PBEsol_born_charge_along_a_b_c_e": [-3.28, -3.28, -2.86]}}, "framework's_bonds": {"ideal": 48, "lost": 0, "new": 0}, "valence_edge": {"over_the_mean_potential_at_the_oxygen_cores_eV": 122.9, "elements'_shares": {"O": 0.66, "Pb": 0.33}}, "conduction_edge": {"over_the_mean_potential_at_the_oxygen_cores_eV": 124.9, "elements'_shares": {"Ti": 0.98}}}, "changes": {"from": "perovskite BaTiO₃, stress-free", "1000 over the mean static permittivity": {"r²SCAN+rVV10": -10.4, "PBEsol": -8.3, "LDA": -5.9, "methods_agree_on_the_sign": "yes"}, "the permittivity between fields of ±1 MV/cm along the most polarisable axis": {"r²SCAN+rVV10": 75.6, "PBEsol": 68.6, "LDA": -38.0, "methods_agree_on_the_sign": "no"}, "the gap, in eV": {"r²SCAN+rVV10": -0.74, "PBEsol": -0.67, "LDA": -0.64, "HSE06": -0.98, "dielectric-dependent hybrid": -1.07, "methods_agree_on_the_sign": "yes"}}, "r²SCAN+rVV10_structure": {"cell_A": [[7.813, 0.0, 0.0], [0.0, 7.813, 0.0], [0.0, 0.0, 8.293]], "fractional_positions": {"Pb": "0.0000 0.0000 0.9637; 0.0000 0.0000 0.4637; 0.0000 0.5000 0.9594; 0.0000 0.5000 0.4594; 0.5000 0.0000 0.9594; 0.5000 0.0000 0.4594", "Ba": "0.5000 0.5000 0.9947; 0.5000 0.5000 0.4947", "Ti": "0.2488 0.2488 0.2314; 0.2488 0.2488 0.7314; 0.2488 0.7512 0.2314; 0.2488 0.7512 0.7314; 0.7512 0.2488 0.2314; 0.7512 0.2488 0.7314; 0.7512 0.7512 0.2314; 0.7512 0.7512 0.7314", "O": "0.2491 0.2491 0.0167; 0.0000 0.2484 0.2704; 0.2484 0.0000 0.2704; 0.2491 0.2491 0.5167; 0.0000 0.2484 0.7704; 0.2484 0.0000 0.7704; 0.2491 0.7509 0.0167; 0.0000 0.7516 0.2704; 0.2479 0.5000 0.2622; 0.2491 0.7509 0.5167; 0.0000 0.7516 0.7704; 0.2479 0.5000 0.7622; 0.7509 0.2491 0.0167; 0.5000 0.2479 0.2622; 0.7516 0.0000 0.2704; 0.7509 0.2491 0.5167; 0.5000 0.2479 0.7622; 0.7516 0.0000 0.7704; 0.7509 0.7509 0.0167; 0.5000 0.7521 0.2622; 0.7521 0.5000 0.2622; 0.7509 0.7509 0.5167; 0.5000 0.7521 0.7622; 0.7521 0.5000 0.7622"}}, "notes_on_the_results": {"doubts": ["In r²SCAN+rVV10, PBEsol and the LDA the cell is polar, so its permittivity may be a frozen ferroelectric's, and far from that at room temperature."]}, "run_times": ["a search with the learned potential PET-MAD, 3 runs (20 to 40 atoms): 76 to 159 s each on 16 vCPUs (AMD EPYC, Intel Xeon).", "PBEsol relaxation in VASP, 3 runs (40 atoms): 350 to 1,204 s each on 32 vCPUs (AMD EPYC, Intel Xeon).", "PBEsol forces on displaced atoms in VASP, 2 runs (40 atoms): 1,572 to 2,884 s each on 32 vCPUs (AMD EPYC).", "r²SCAN+rVV10 relaxation in VASP (40 atoms): 1,590 s on 32 vCPUs (Intel Xeon).", "PBEsol permittivity and Born charges by perturbation theory in VASP, 2 runs (40 atoms): 1,619 to 1,806 s each on 32 vCPUs (AMD EPYC).", "r²SCAN+rVV10 forces on displaced atoms in VASP, 3 runs (40 atoms): 1,437 to 2,003 s each on 32 vCPUs (AMD EPYC, Intel Xeon).", "r²SCAN+rVV10 relaxation under constant forces in VASP (40 atoms): 2,279 s on 32 vCPUs (AMD EPYC).", "r²SCAN+rVV10 levels on a fine mesh in VASP (40 atoms): 1,246 s on 32 vCPUs (AMD EPYC).", "PBEsol relaxation under constant forces in VASP (40 atoms): 577 s on 32 vCPUs (AMD EPYC).", "PBEsol levels on a fine mesh in VASP, 2 runs (40 atoms): 634 to 924 s each on 32 vCPUs (AMD EPYC).", "LDA relaxation in VASP (40 atoms): 745 s on 32 vCPUs (AMD EPYC).", "LDA forces on displaced atoms in VASP, 2 runs (40 atoms): 309 to 1,317 s each on 32 vCPUs (AMD EPYC).", "LDA permittivity and Born charges by perturbation theory in VASP (40 atoms): 7,520 s on 32 vCPUs (Intel Xeon).", "LDA relaxation under constant forces in VASP (40 atoms): 437 s on 32 vCPUs (Intel Xeon).", "LDA levels on a fine mesh in VASP (40 atoms): 639 s on 32 vCPUs (AMD EPYC).", "HSE06 single point in VASP, 3 runs (20 to 40 atoms): 410 to 1,286 s each on 32 vCPUs (AMD EPYC, Intel Xeon).", "dielectric-dependent hybrid single point in VASP (40 atoms): 1,077 s on 32 vCPUs (Intel Xeon).", "PBEsol relaxation in VASP, 6 runs (20 atoms): 95 to 377 s each on 16 vCPUs (AMD EPYC, Intel Xeon).", "PBEsol forces on displaced atoms in VASP, 3 runs (20 atoms): 767 to 895 s each on 16 vCPUs (AMD EPYC).", "r²SCAN+rVV10 relaxation in VASP, 2 runs (20 atoms): 628 to 903 s each on 16 vCPUs (AMD EPYC).", "PBEsol permittivity and Born charges by perturbation theory in VASP, 2 runs (20 atoms): 1,120 to 1,710 s each on 16 vCPUs (AMD EPYC, Intel Xeon).", "r²SCAN+rVV10 forces on displaced atoms in VASP, 4 runs (20 atoms): 616 to 859 s each on 16 vCPUs (AMD EPYC, Intel Xeon).", "LDA relaxation in VASP, 2 runs (20 atoms): 174 to 854 s each on 16 vCPUs (AMD EPYC, Intel Xeon).", "LDA forces on displaced atoms in VASP, 2 runs (20 atoms): 547 to 1,448 s each on 16 vCPUs (AMD EPYC).", "PBEsol levels on a fine mesh in VASP, 2 runs (20 atoms): 129 to 291 s each on 16 vCPUs (AMD EPYC, Intel Xeon)."]}